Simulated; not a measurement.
{"formula": "SrBi3Fe3TiO12", "space_group": "R3", "property": "Bader charges", "method": {"name": "r²SCAN+U (U = 2.5 eV on Fe and 1.4 eV on Ti), with Bader's analysis of the density", "program": "our DFT code", "known_error": "In our tests on over 100 crystals, our DFT code's and VASP's mean charges of an element differed by 0.01 e in the median, and by about 0.3 e at most, in perchlorates, where our DFT code's match a calculation with all the electrons."}, "notes": ["A Bader charge is not an oxidation state: in a salt it's usually smaller, and in an alloy it also counts how the atoms share the space.", "Our own script averages the atoms' charges, and gives any maximum of the density on a bond between two like atoms of a non-metal or metalloid to those atoms.", "The values leave out spin–orbit coupling.", "The remaining notes are on the crystal's structure and ground state.", "In our tests on oxides, the gap in r²SCAN with a U missed measured ones by 0.5 eV on average, and was about as often too wide as too narrow.", "r²SCAN+U can choose the wrong magnetic order, or give one to a crystal that really has none."], "structure": {"cell": {"a": 5.583, "c": 27.643}, "sites": [["Sr", "3a", 0, 0, -0.0003], ["Bi", "3a", 0, 0, 0.2378], ["Bi", "3a", 0, 0, 0.4873], ["Bi", "3a", 0, 0, 0.7373], ["Fe", "3a", 0, 0, 0.1281], ["Fe", "3a", 0, 0, 0.3762], ["Fe", "3a", 0, 0, 0.8796], ["Ti", "3a", 0, 0, 0.6237], ["O", "9b", 0, 0.5632, 0.2592], ["O", "9b", 0.1088, 0.3507, 0.8448], ["O", "9b", 0.1145, 0.7676, 0.0932], ["O", "9b", 0.1272, 0.3556, 0.3441]], "relaxed_in": "r²SCAN+U (U = 2.5 eV on Fe and 1.4 eV on Ti)", "starting_structure": "a calculated one from the Materials Project"}, "values": {"mean_charges_e": {"Sr": 1.63, "Bi": 1.95, "Fe": 1.91, "Ti": 2.34, "O": -1.29}, "mean_basin_volumes_Å3": {"Sr": 15.8, "Bi": 17.6, "Fe": 7.6, "Ti": 7.0, "O": 12.5}}, "ground_state": {"method": "r²SCAN+U", "program": "our DFT code", "energy_above_hull_meV_per_atom": 17, "magnetic_order": "antiferromagnetic"}, "run_times": {"this_property": ["Our DFT code, r²SCAN+U single point with Bader charges (40 atoms, 98 k-points, spin-polarised): 99 s on 16 vCPUs (AMD EPYC)."]}}